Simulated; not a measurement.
{"material": "amorphous Hf₆₃Ta₁₉Y₁₂Si₆ oxide", "family": "amorphous high-κ oxides", "design": {"base": "Hf", "second": "Si", "second_percent": 6, "third": "Ta", "third_percent": 19, "fourth": "Y", "fourth_percent": 12, "nitrogen": 0}, "nominal_atomic_percent": {"Hf": 20.76, "O": 67.05, "Si": 1.98, "Ta": 6.26, "Y": 3.95}, "method": "One cell of this glass, which learned potentials quenched from the melt and DFT then relaxed. One cell's values scatter about the glass's. Springs kept the hot anions from pairing. So fast a quench leaves more disorder than a real glass has, and the composition may really crystallise or unmix. VASP then calculated the cells in r²SCAN+rVV10 at one k-point, without spin. A learned potential proposes how the ions follow a strain or a field, and directions in which it slides are pinned. That can leave one cell's modulus a fifth too high. The moduli are Voigt's averages, an upper bound. Neighbours are counted within 1.32 times the cation's usual distance to its three nearest anions, and their means are over the cations. The mean bond length averages each kind of bond's median. The formation energy is from the elements' crystals and molecules, with no correction. The electrons' responses are plain r²SCAN's. The spectrum is of independent electrons on a finer mesh, with the empty bands raised by HSE06's shift. Tauc's line is fitted where α is 30,000 to 200,000 per cm, and no gap is given where it ends well below the cells' lowest transitions. The index is at 633 nm, from ε∞ in a finite field, with that spectrum's dispersion.", "check_against_measurements": {"summary": "Against measurements on dense films and bulk glasses of oxides and oxynitrides, this method's mean error, and its root-mean-square error in a change, were: density 1% low and 5% (45 cases); Young's modulus 18% low and 21% (29 cases); index 1% high and 3% (34 cases); dielectric constant κ 3% low and 37% (76 cases); Tauc gap 13% low and 23% (31 cases, and 1 with no value). Over amorphous materials of all sorts, they were 1% high and 2% for 50 bond lengths, and 1% high and 13% for 53 coordination numbers. No formation energy or thermal conductivity was compared.", "properties": {"density": {"bar": "met", "least_change_taken_as_resolved": "12%"}, "Young's modulus": {"bar": "missed, with an error in a change of 21% (23% among films), against a bar of 11% and 64% for predicting no change", "least_change_taken_as_resolved": "26%"}, "refractive index": {"bar": "missed, with an error in a change of 4.1% among films, against a bar of 3.5% and 19% for predicting no change", "least_change_taken_as_resolved": "7%"}, "dielectric constant κ": {"bar": "missed, with an error in a change of 37% (45% among films), against a bar of 15% and 90% for predicting no change", "least_change_taken_as_resolved": "57%"}, "Tauc gap": {"bar": "missed, with an error in a change of 23%, against a bar of 9% and 39% for predicting no change", "least_change_taken_as_resolved": "26%"}, "mean bond length": {"bar": "missed, with an error in a change of 2.7% among films, against a bar of 2% and 22% for predicting no change", "least_change_taken_as_resolved": "4%"}, "mean coordination number": {"bar": "missed, with an error in a change of 13% (15% among films), against a bar of 10% and 69% for predicting no change", "least_change_taken_as_resolved": "17%"}}}, "atoms_in_the_cell": {"Hf": 20, "O": 65, "Si": 2, "Ta": 6, "Y": 4}, "density_g_per_cm3": 8.329, "youngs_modulus_gpa": 113.52, "mean_coordination": 6.188, "mean_bond_length_angstrom": 2.087, "formation_energy_ev_per_atom": -3.568, "static_dielectric_constant": 18.801, "refractive_index": 2.061, "tauc_gap_ev": 5.348, "bulk_modulus_gpa": 95.824, "shear_modulus_gpa": 43.576, "electronic_dielectric_constant": 4.122, "hse06_gap_between_levels_at_gamma_ev": 5.008, "failures": [], "structure_from_the_learned_potential": {"cubic_cell_side_angstrom": 10.683, "positions_angstrom": {"Hf": [[5.916, 0.721, 7.855], [8.224, 2.523, 6.354], [5.789, 1.24, 3.108], [6.121, 4.961, 4.028], [3.533, 9.884, 1.447], [2.832, 6.644, 8.802], [3.454, 3.181, 4.363], [8.808, 10.236, 5.116], [7.911, 5.879, 1.159], [3.146, 6.782, 3.965], [6.464, 8.054, 5.952], [0.941, 8.598, 6.555], [0.431, 1.626, 10.152], [10.674, 7.338, 10.111], [0.904, 1.371, 6.704], [0.616, 8.616, 3.196], [3.141, 2.55, 0.843], [5.512, 8.448, 9.454], [2.685, 9.997, 8.975], [6.374, 8.628, 2.472]], "O": [[4.755, 7.655, 4.895], [8.149, 3.778, 4.843], [7.061, 2.129, 1.517], [4.227, 2.003, 7.821], [4.245, 5.243, 3.268], [9.724, 10.557, 9.876], [7.027, 1.779, 9.264], [1.169, 8.433, 8.631], [7.141, 7.135, 10.487], [5.496, 3.149, 3.471], [3.235, 4.755, 0.958], [6.313, 2.439, 6.66], [6.294, 7.295, 7.806], [1.546, 1.0, 8.585], [10.588, 8.741, 1.076], [10.342, 8.806, 4.977], [9.849, 10.292, 3.081], [5.353, 9.046, 0.725], [3.843, 7.573, 2.197], [0.691, 4.081, 6.936], [7.032, 9.782, 8.928], [2.166, 2.273, 5.599], [1.256, 3.259, 0.116], [7.985, 0.521, 6.984], [4.862, 4.387, 5.692], [9.018, 6.955, 2.961], [6.283, 6.633, 2.487], [4.732, 2.865, 10.394], [4.346, 1.086, 1.637], [2.156, 10.239, 6.642], [9.907, 1.544, 5.48], [1.65, 6.605, 6.995], [2.722, 8.929, 10.615], [9.169, 7.982, 8.861], [10.256, 2.58, 8.506], [10.347, 10.227, 7.1], [8.112, 4.348, 10.445], [10.189, 5.562, 8.835], [2.151, 9.817, 2.901], [1.37, 6.787, 2.857], [10.439, 6.002, 5.461], [3.422, 4.875, 8.102], [2.259, 5.056, 4.942], [10.266, 4.328, 3.199], [2.109, 8.265, 4.919], [9.895, 1.479, 1.193], [4.465, 6.703, 10.117], [3.774, 8.302, 8.18], [9.896, 6.063, 0.736], [7.705, 9.792, 1.452], [4.299, 1.296, 4.509], [4.618, 10.427, 9.171], [7.772, 4.621, 2.762], [8.696, 4.189, 7.396], [6.162, 4.35, 8.667], [5.546, 9.892, 6.426], [1.641, 6.313, 10.354], [7.623, 1.074, 4.132], [7.376, 6.226, 5.128], [5.982, 4.791, 0.9], [2.449, 3.042, 2.682], [8.289, 8.781, 6.582], [2.166, 0.748, 0.299], [5.034, 9.901, 3.174], [7.37, 9.029, 4.233]], "Si": [[10.179, 4.162, 8.072], [1.145, 5.377, 6.056]], "Ta": [[8.794, 9.735, 8.265], [9.107, 5.563, 4.154], [6.603, 3.056, 10.551], [9.433, 10.279, 1.219], [4.561, 5.986, 1.207], [4.824, 3.736, 7.523]], "Y": [[1.021, 4.975, 1.557], [3.778, 9.934, 5.078], [8.828, 2.587, 2.952], [7.772, 5.91, 8.653]]}}, "structure_relaxed_by_dft": {"cubic_cell_side_angstrom": 10.678, "positions_angstrom": {"Hf": [[5.91, 0.712, 7.844], [8.238, 2.522, 6.383], [5.788, 1.241, 3.072], [6.142, 4.939, 4.019], [3.504, 9.892, 1.439], [2.847, 6.663, 8.82], [3.464, 3.189, 4.342], [8.773, 10.219, 5.086], [7.931, 5.874, 1.163], [3.158, 6.792, 3.959], [6.464, 8.043, 5.95], [0.929, 8.581, 6.554], [0.395, 1.612, 10.147], [10.676, 7.348, 10.108], [0.908, 1.35, 6.675], [0.573, 8.588, 3.18], [3.129, 2.549, 0.808], [5.498, 8.462, 9.459], [2.662, 10.02, 8.97], [6.249, 8.589, 2.504]], "O": [[4.781, 7.691, 4.841], [8.124, 3.767, 4.853], [7.06, 2.131, 1.497], [4.208, 1.99, 7.791], [4.245, 5.237, 3.259], [9.692, 10.539, 9.876], [7.058, 1.763, 9.244], [1.172, 8.444, 8.639], [7.149, 7.139, 10.498], [5.491, 3.153, 3.425], [3.247, 4.734, 0.924], [6.322, 2.444, 6.683], [6.288, 7.297, 7.812], [1.522, 1.039, 8.564], [10.538, 8.737, 1.082], [10.337, 8.815, 4.978], [9.807, 10.274, 3.092], [5.343, 9.081, 0.718], [3.95, 7.607, 2.212], [0.723, 4.063, 6.981], [7.016, 9.774, 8.911], [2.152, 2.261, 5.546], [1.232, 3.243, 0.116], [7.982, 0.513, 6.977], [4.871, 4.374, 5.683], [9.086, 6.955, 3.004], [6.306, 6.584, 2.494], [4.743, 2.851, 10.363], [4.315, 1.101, 1.622], [2.144, 10.231, 6.646], [9.886, 1.547, 5.465], [1.657, 6.603, 7.031], [2.735, 8.903, 10.595], [9.167, 7.971, 8.84], [10.177, 2.584, 8.539], [10.341, 10.225, 7.097], [8.131, 4.348, 10.44], [10.199, 5.574, 8.851], [2.107, 9.791, 2.885], [1.435, 6.799, 2.809], [10.469, 5.988, 5.483], [3.443, 4.894, 8.09], [2.288, 5.067, 4.965], [10.288, 4.31, 3.233], [2.107, 8.237, 4.934], [9.872, 1.459, 1.206], [4.475, 6.704, 10.122], [3.774, 8.316, 8.17], [9.904, 6.073, 0.75], [7.635, 9.778, 1.54], [4.318, 1.32, 4.507], [4.604, 10.438, 9.155], [7.809, 4.618, 2.764], [8.713, 4.227, 7.367], [6.176, 4.341, 8.671], [5.548, 9.892, 6.419], [1.641, 6.315, 10.362], [7.596, 1.075, 4.127], [7.378, 6.218, 5.139], [6.001, 4.783, 0.885], [2.465, 3.049, 2.653], [8.283, 8.77, 6.561], [2.157, 0.721, 0.25], [4.971, 9.936, 3.17], [7.327, 9.016, 4.221]], "Si": [[10.176, 4.167, 8.097], [1.179, 5.363, 6.095]], "Ta": [[8.788, 9.736, 8.251], [9.121, 5.546, 4.19], [6.62, 3.052, 10.518], [9.359, 10.262, 1.231], [4.577, 5.957, 1.21], [4.828, 3.725, 7.52]], "Y": [[1.025, 4.966, 1.555], [3.771, 9.963, 5.086], [8.851, 2.571, 2.979], [7.771, 5.927, 8.644]]}}, "run_times": ["melt and quench on the learned potential PET-MAD-S 1.6, 6 runs (97 to 101 atoms): 3,354 to 7,542 s each on 4 vCPUs (AMD EPYC, Intel Xeon).", "r²SCAN+rVV10 relaxation in VASP, 6 runs (97 to 101 atoms): 264 to 812 s each on 16 vCPUs (AMD EPYC, Intel Xeon).", "r²SCAN response to a field in VASP, 4 runs (97 to 100 atoms): 1,004 to 2,173 s each on 16 vCPUs (AMD EPYC, Intel Xeon).", "r²SCAN+rVV10 force constants in VASP, 4 runs (97 to 100 atoms): 478 to 629 s each on 16 vCPUs (AMD EPYC, Intel Xeon).", "r²SCAN+rVV10 elastic constants in VASP, 6 runs (97 to 101 atoms): 751 to 1,479 s each on 16 vCPUs (AMD EPYC, Intel Xeon).", "HSE06 levels in VASP, 4 runs (97 to 100 atoms): 195 to 330 s each on 16 vCPUs (AMD EPYC, Intel Xeon).", "r²SCAN optical spectrum in VASP, 4 runs (97 to 100 atoms): 478 to 1,005 s each on 16 vCPUs (AMD EPYC, Intel Xeon)."]}